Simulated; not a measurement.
{"formula": "Cr2Se3S", "space_group": "P3m1", "property": "altermagnetism and spin splitting", "method": {"name": "r²SCAN+rVV10", "program": "dft", "known_error": "Its classing of a given order agreed with a second analysis for all 137 antiferromagnets in our tests, so it is as sure as the calculated order and structure."}, "notes": ["These values belong to the calculated collinear order, which may well not be the real one, and another order would have others.", "The remaining notes are on the crystal's structure and ground state.", "r²SCAN+rVV10 can choose the wrong magnetic order, or give one to a crystal that really has none."], "caution": "The crystal's structure or ground state is in some doubt; see the notes after the results.", "values": {"is_altermagnet": false, "largest_spin_moment_within_a_sphere_μB": 2.11}, "structure": {"cell": {"a": 3.259, "c": 12.705}, "sites": [["Cr", "1a", 0, 0, 0], ["Cr", "1a", 0, 0, 0.4841], ["Se", "1b", "1/3", "2/3", 0.1244], ["Se", "1b", "1/3", "2/3", 0.8756], ["Se", "1c", "2/3", "1/3", 0.6109], ["S", "1c", "2/3", "1/3", 0.3748]], "relaxed_in": "r²SCAN+rVV10", "starting_structure": "a calculated one from the Open Quantum Materials Database"}, "ground_state": {"method": "r²SCAN+rVV10", "program": "dft", "energy_above_hull_meV_per_atom": 182, "magnetic_order": "antiferromagnetic"}, "notes_on_the_results": {"notes": ["In the calculated order, spins are opposed in 2/3 of the Cr1–Cr1 pairs at 3.26 Å and in 2/3 of the Cr2–Cr2 pairs at 3.26 Å. An element's sites are numbered as they come in the structure. The real crystal's pattern can be another.", "It isn't an altermagnet, since a translation takes one spin's atoms to the other's, which makes the two spins' bands the same at every k-point. None of the orders that were searched is one.", "The remaining notes are on the crystal's structure and ground state.", "A non-collinear magnetic order, of which none was calculated, is likely to be lower.", "In its magnetic order, a distortion strains the crystal by up to 0.8% and shifts atoms by up to 0.02 Å, which is averaged out in the structure that is given.", "Calculated moments can open a gap as narrow as this crystal's in one that is really a metal, as r²SCAN's do in TaSe₂, though a real gap may also be wider."]}}